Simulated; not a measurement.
{"formula": "InF3", "space_group": "Pm-3m", "property": "effective masses", "method": {"name": "r²SCAN without spin–orbit coupling or phonons, as the bare bands' conductivity masses, averaged over each edge's carriers at 300 K", "program": "The DFT code and BoltzTraP2 26.3.1", "known_error": "We have no test on bands as narrow as its holes', whose masses depend strongly on the functional, and whose real carriers often hop as small polarons, while in our tests the electrons' masses of 12 semiconductors were 8% off HSE06's."}, "notes": ["The distance to the next band is the least at one k-point, among the states within 0.1 eV of the edge.", "The remaining notes are on the crystal's structure and ground state.", "The gap of a halide in r²SCAN is typically 25 to 35% too narrow, by our tests."], "structure": {"cell": {"a": 4.136}, "sites": [["In", "1a", 0, 0, 0], ["F", "3d", 0.5, 0, 0]], "relaxed_in": "r²SCAN", "starting_structure": "a calculated one from the Open Quantum Materials Database"}, "values": {"electron_mass_mₑ": 0.44, "electron_density_of_states_mass_mₑ": 0.44, "effective_density_of_conduction_states_at_300_K_per_cm3": 7.2e+18, "conduction_bottom_at": "Γ", "distance_to_the_next_conduction_band_eV": "over 5", "hole_mass_mₑ": 3.3, "hole_density_of_states_mass_mₑ": 21, "effective_density_of_valence_states_at_300_K_per_cm3": 2.5e+21, "valence_top_at": "R", "distance_to_the_next_valence_band_eV": 0.0}, "ground_state": {"method": "r²SCAN", "program": "dft", "energy_above_hull_meV_per_atom": 18, "magnetic_order": "none"}, "notes_on_the_results": {"notes": ["Electrons, whose edge lies at Γ: 0.44 mₑ in all directions. Their density-of-states mass, with all bands and valleys, is 0.44 mₑ. At the edge's own wavevector, the next band lies 5.99 eV higher. Among the states within 0.1 eV of the edge, that vertical distance falls to about 5.91 eV.", "Three bands meet at the valence top.", "The remaining notes are on the crystal's structure and ground state.", "The crystal's relaxation began in space group R-3m with 4 atoms in the primitive cell, and ended within 0.03 Å of the higher symmetry of space group Pm-3m.", "The crystal lies 18 meV per atom above another structure of this formula, a measured one (COD 1535574) in space group R-3c."]}, "run_times": {"this_property": ["r²SCAN single point with band energies, 7 runs (4 atoms, 128 k-points): from 3 s (bands at 1 k-point) to 7 s (bands at 210 k-points) on 4 vCPUs (AMD EPYC), summing to 36 s.", "BoltzTraP2, band interpolation and Boltzmann transport (4 atoms, 6 bands, 407 irreducible k-points): 22 s on 4 vCPUs (AMD EPYC).", "Together these used 3.9 vCPU-minutes."]}}